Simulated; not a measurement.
{"material": "amorphous Bi₅₈Hf₂₄Ta₁₈ oxide", "family": "optical oxide films and glasses", "design": {"base": "Bi", "second": "Hf", "second_percent": 24, "third": "Ta", "third_percent": 18, "fourth": null, "fourth_percent": 0}, "nominal_atomic_percent": {"Bi": 20.71, "Hf": 8.57, "O": 64.29, "Ta": 6.43}, "method": "One cell of this glass, which learned potentials quenched from the melt and DFT then relaxed. One cell's values scatter about the glass's. Springs kept the hot anions from pairing. So fast a quench leaves more disorder than a real glass has, and the composition may really crystallise or unmix. VASP then calculated the cells in r²SCAN+rVV10 at one k-point, without spin. A cell counts as relaxed if no force is over 0.15 eV/Å. A learned potential proposes how the ions follow a strain or a field, and directions in which it slides are pinned. That can leave one cell's modulus a fifth too high. The moduli are Voigt's averages, an upper bound. Neighbours are counted within 1.32 times the cation's usual distance to its three nearest anions, and their means are over the cations. The mean bond length averages each kind of bond's median. The formation energy is from the elements' crystals and molecules, whose runs had their own cutoff and k-meshes, with no correction. The electrons' responses are plain r²SCAN's. ε∞ and the Born charges are from our DFT code, by perturbation theory on a 3×3×3 mesh, and the ions' part of κ from its r²SCAN+rVV10 forces at one k-point. For the charges and the ions' part, our DFT code first relaxed each cell's atoms and volume again, in r²SCAN+rVV10. ε∞, the other values and any relaxed structure shown are of the cells as VASP had relaxed them. The spectrum is VASP's, of independent electrons on a 2×2×2 mesh, with the empty bands raised by HSE06's shift. Tauc's line is fitted where α is 30,000 to 200,000 per cm, and no gap is given where it ends well below the cells' lowest transitions. The index is at 633 nm, from our DFT code's ε∞, with that spectrum's dispersion.", "check_against_measurements": {"summary": "Against measurements on dense films and bulk glasses of oxides and oxynitrides, this method's mean error, and its root-mean-square error in a change, were: density 1% low and 5% (45 cases); Young's modulus 18% low and 21% (29 cases); index 1% high and 3% (34 cases); dielectric constant κ 3% low and 37% (76 cases); Tauc gap 13% low and 23% (31 cases, and 1 with no value). Over amorphous materials of all sorts, they were 1% high and 2% for 50 bond lengths, and 1% high and 13% for 53 coordination numbers. No formation energy or thermal conductivity was compared. Those cases had ε∞, the Born charges and the forces from VASP, so the index and κ with our DFT code's haven't been compared with measurements.", "properties": {"density": {"bar": "met", "least_change_taken_as_resolved": "12%"}, "Young's modulus": {"bar": "missed, with an error in a change of 21% (23% among films), against a bar of 11% and 64% for predicting no change", "least_change_taken_as_resolved": "26%"}, "refractive index": {"bar": "missed, with an error in a change of 4.1% among films, against a bar of 3.5% and 19% for predicting no change", "least_change_taken_as_resolved": "7%"}, "dielectric constant κ": {"bar": "missed, with an error in a change of 37% (45% among films), against a bar of 15% and 90% for predicting no change", "least_change_taken_as_resolved": "57%"}, "Tauc gap": {"bar": "missed, with an error in a change of 23%, against a bar of 9% and 39% for predicting no change", "least_change_taken_as_resolved": "26%"}, "mean bond length": {"bar": "missed, with an error in a change of 2.7% among films, against a bar of 2% and 22% for predicting no change", "least_change_taken_as_resolved": "4%"}, "mean coordination number": {"bar": "missed, with an error in a change of 13% (15% among films), against a bar of 10% and 69% for predicting no change", "least_change_taken_as_resolved": "17%"}}}, "atoms_in_the_cell": {"Bi": 21, "Hf": 8, "O": 65, "Ta": 7}, "density_g_per_cm3": 8.413, "youngs_modulus_gpa": 59.676, "mean_coordination": 5.833, "mean_bond_length_angstrom": 2.203, "formation_energy_ev_per_atom": -2.302, "static_dielectric_constant": 31.135, "refractive_index": 2.251, "tauc_gap_ev": 3.647, "bulk_modulus_gpa": 43.596, "shear_modulus_gpa": 23.46, "electronic_dielectric_constant": 4.788, "hse06_gap_between_levels_at_gamma_ev": 3.759, "failures": [], "structure_from_the_learned_potential": {"cubic_cell_side_angstrom": 11.828, "positions_angstrom": {"Bi": [[8.0, 7.907, 1.148], [4.738, 6.498, 0.389], [7.193, 11.549, 8.994], [3.161, 6.868, 8.722], [8.798, 4.374, 5.496], [4.123, 9.712, 1.417], [2.656, 8.23, 4.206], [1.946, 4.161, 2.936], [8.826, 6.11, 9.882], [4.883, 10.542, 6.522], [9.768, 2.251, 2.937], [2.194, 10.559, 10.251], [3.445, 1.766, 7.877], [9.975, 7.615, 4.486], [8.569, 11.649, 0.492], [0.338, 4.232, 9.235], [6.096, 4.202, 2.834], [4.366, 4.956, 5.829], [0.545, 10.998, 2.021], [0.021, 2.226, 6.326], [3.06, 0.703, 3.541]], "Hf": [[6.12, 7.448, 4.213], [7.898, 8.641, 6.985], [9.408, 2.187, 8.772], [1.393, 10.968, 6.492], [1.454, 6.512, 0.354], [6.311, 8.516, 9.992], [11.656, 7.982, 7.653], [10.048, 11.252, 7.042]], "O": [[10.941, 2.566, 10.258], [5.275, 0.459, 7.732], [9.093, 0.707, 10.313], [0.018, 5.893, 7.584], [6.232, 4.102, 0.393], [9.754, 7.091, 11.644], [10.496, 3.523, 7.74], [11.762, 5.262, 11.583], [0.761, 3.802, 5.133], [1.454, 2.916, 8.029], [8.75, 10.137, 8.149], [10.972, 0.659, 8.48], [10.434, 7.894, 9.341], [6.187, 9.657, 8.166], [2.4, 5.539, 6.586], [8.963, 4.603, 0.021], [7.168, 6.857, 10.968], [0.041, 6.593, 1.883], [6.37, 9.045, 5.623], [9.162, 6.488, 2.37], [9.992, 2.687, 5.106], [3.797, 2.331, 9.932], [8.728, 10.378, 5.538], [8.282, 11.683, 2.951], [4.335, 6.991, 5.223], [7.314, 8.984, 3.158], [10.483, 5.617, 5.004], [7.975, 3.344, 9.63], [2.425, 10.482, 3.245], [8.691, 0.991, 7.352], [11.473, 11.647, 5.62], [11.708, 10.019, 7.536], [1.302, 0.67, 10.577], [4.035, 1.607, 1.147], [0.58, 8.306, 11.589], [2.028, 10.633, 0.605], [4.377, 8.102, 9.949], [5.687, 8.48, 0.373], [2.77, 5.308, 1.357], [0.424, 7.6, 5.645], [7.981, 7.219, 5.201], [3.86, 4.018, 3.997], [7.462, 7.422, 8.522], [5.91, 11.51, 4.736], [6.28, 5.326, 4.683], [1.641, 5.935, 4.013], [6.462, 1.493, 11.146], [7.262, 10.122, 10.697], [10.8, 3.969, 2.213], [4.187, 11.349, 10.806], [11.266, 10.49, 10.329], [3.101, 7.884, 1.002], [8.173, 3.667, 3.525], [2.576, 9.517, 5.917], [1.631, 8.206, 8.558], [4.616, 8.699, 3.336], [8.391, 2.107, 1.084], [10.782, 0.409, 0.56], [9.651, 9.552, 0.587], [2.393, 11.693, 8.112], [9.838, 8.086, 6.66], [5.99, 6.347, 2.291], [2.309, 5.986, 10.399], [1.156, 1.062, 2.717], [2.361, 0.732, 5.577]], "Ta": [[7.448, 10.6, 4.177], [4.581, 1.295, 11.278], [0.726, 5.64, 5.721], [10.461, 5.516, 1.209], [10.761, 8.801, 11.01], [11.288, 0.675, 10.516], [7.662, 3.194, 11.548]]}}, "structure_relaxed_by_dft": {"cubic_cell_side_angstrom": 11.704, "positions_angstrom": {"Bi": [[7.807, 7.688, 1.196], [4.676, 6.454, 0.241], [7.112, 11.526, 8.817], [3.203, 6.811, 8.535], [8.629, 4.316, 5.466], [4.083, 9.71, 1.441], [2.562, 8.072, 4.115], [1.697, 4.092, 2.804], [8.871, 6.042, 9.759], [4.727, 10.306, 6.518], [9.497, 2.105, 2.875], [2.139, 10.425, 10.127], [3.415, 1.736, 7.748], [9.791, 7.511, 4.337], [8.409, 11.494, 0.425], [0.509, 4.196, 9.079], [5.971, 4.089, 2.691], [3.829, 4.834, 5.502], [0.752, 11.191, 2.161], [0.038, 2.157, 6.142], [3.417, 0.976, 3.587]], "Hf": [[5.956, 7.271, 4.213], [7.809, 8.564, 6.919], [9.369, 2.242, 8.616], [1.391, 10.908, 6.36], [1.517, 6.441, 0.343], [6.346, 8.45, 9.928], [11.473, 8.014, 7.641], [9.935, 11.14, 6.913]], "O": [[10.909, 2.649, 10.085], [5.314, 0.432, 7.467], [9.001, 0.857, 10.203], [11.343, 5.947, 7.58], [6.075, 4.079, 0.226], [9.731, 7.002, 11.609], [10.49, 3.507, 7.528], [11.672, 5.249, 11.363], [0.736, 3.823, 5.04], [1.401, 2.631, 7.911], [8.67, 10.074, 8.055], [10.845, 0.674, 8.356], [10.271, 7.94, 9.309], [6.16, 9.523, 8.116], [2.012, 5.284, 7.079], [8.881, 4.534, 0.009], [7.167, 6.75, 10.845], [0.262, 6.164, 2.013], [6.276, 8.901, 5.571], [9.198, 6.283, 2.417], [9.828, 2.645, 5.005], [3.702, 2.311, 9.888], [8.489, 10.411, 5.462], [7.905, 11.566, 2.853], [4.163, 7.02, 5.321], [7.274, 8.759, 3.201], [10.355, 5.553, 4.994], [7.915, 3.423, 9.422], [2.592, 10.564, 3.209], [8.581, 1.033, 7.237], [11.345, 11.42, 5.407], [11.642, 10.027, 7.512], [1.337, 0.713, 10.451], [4.135, 1.455, 1.239], [0.566, 8.233, 11.654], [2.061, 10.599, 0.624], [4.426, 7.962, 9.908], [5.746, 8.443, 0.369], [2.866, 5.262, 1.346], [0.49, 7.481, 5.608], [7.873, 6.968, 5.186], [3.619, 3.482, 3.731], [7.482, 7.319, 8.436], [5.561, 11.26, 4.613], [5.86, 5.18, 4.598], [2.1, 5.714, 4.376], [6.389, 1.462, 10.9], [7.347, 10.06, 10.583], [10.653, 3.706, 2.045], [4.204, 11.18, 10.642], [11.186, 10.426, 10.296], [3.085, 7.857, 0.917], [7.989, 3.648, 3.487], [2.463, 9.413, 5.786], [1.598, 8.109, 8.506], [4.559, 8.489, 3.257], [8.116, 2.146, 1.102], [10.665, 0.543, 0.567], [9.536, 9.516, 0.699], [2.503, 11.471, 8.024], [9.771, 8.245, 6.479], [6.105, 6.267, 2.236], [2.466, 5.921, 10.299], [1.474, 1.413, 2.728], [2.398, 0.847, 5.601]], "Ta": [[7.187, 10.443, 4.119], [4.525, 1.246, 11.166], [0.563, 5.584, 5.871], [10.39, 5.345, 1.177], [10.635, 8.754, 11.04], [11.19, 0.738, 10.425], [7.535, 3.17, 11.33]]}}, "run_times": ["melt and quench on the learned potential PET-MAD-S 1.6, 6 runs (98 to 103 atoms): 7,736 to 8,436 s each on 4 vCPUs (AMD EPYC).", "r²SCAN response to a field in our DFT code, 8 runs (98 to 101 atoms): 43 to 49 s each on one H100.", "r²SCAN+rVV10 relaxation in our DFT code, 4 runs (98 to 101 atoms): 97 to 617 s each on 8 vCPUs (AMD EPYC, Intel Xeon).", "r²SCAN+rVV10 force constants in our DFT code, along moves proposed by the learned potential PET-MAD-S 1.6, 4 runs (98 to 101 atoms): 234 to 574 s each on 8 vCPUs (AMD EPYC, Intel Xeon)."]}